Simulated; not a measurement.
{"formula": "Li2PdP2O7", "space_group": "Imma", "property": "electric field gradients and quadrupole couplings", "method": {"name": "r²SCAN", "program": "dft", "known_error": "In our tests on 74 crystals, 83 quadrupole couplings of various elements lay typically 10% from the measured ones, and within 25% four times in five, though small ones can be far off."}, "notes": ["The gradients are for atoms at rest. Vzz is the tensor's principal value of largest size. A coupling is the size of eQVzz/h, for the isotope's tabulated quadrupole moment Q (Stone, IAEA, INDC(NDS)-0833, 2021). A site's number counts its element's sites in the structure's order.", "The remaining notes are on the crystal's structure and ground state.", "In our tests on compounds of Rh, Ir, Pd, Pt or Au with oxygen or a halogen, the gap in r²SCAN was typically 30 to 50% narrower than HSE06's, which may itself be too wide."], "caution": "Some of these results are doubtful; see the notes after them.", "structure": {"cell": {"a": 6.389, "b": 13.036, "c": 7.177}, "sites": [["Li", "8g", 0.25, 0.0212, 0.25], ["Pd", "4c", 0.25, 0.25, 0.25], ["P", "8h", 0, 0.1399, 0.5549], ["O", "4e", 0, 0.25, 0.6554], ["O", "8h", 0, 0.0585, 0.7018], ["O", "16j", 0.2003, 0.1352, 0.4351]], "relaxed_in": "r²SCAN", "starting_structure": "a calculated one from the Materials Project"}, "values": {"sites": {"Li": {"Vzz_1e21_V_per_m2": 0.181, "asymmetry": 0.39, "Vzz_axis": "at 75° to its shortest bond (to O)", "isotope": "7Li", "quadrupole_coupling_size_MHz": 0.175, "highest_NQR_line_MHz": 0.09}, "Pd": {"Vzz_1e21_V_per_m2": null}, "P": {"Vzz_1e21_V_per_m2": 4.82, "asymmetry": 0.66}, "O1": {"Vzz_1e21_V_per_m2": 12.9, "asymmetry": 0.6, "isotope": "17O", "quadrupole_coupling_size_MHz": 8.01, "highest_NQR_line_MHz": 2.27}, "O2": {"Vzz_1e21_V_per_m2": 8.51, "asymmetry": 0.09, "isotope": "17O", "quadrupole_coupling_size_MHz": 5.27, "highest_NQR_line_MHz": 1.58}, "O3": {"Vzz_1e21_V_per_m2": 9.53, "asymmetry": 0.97, "isotope": "17O", "quadrupole_coupling_size_MHz": 5.9, "highest_NQR_line_MHz": 1.57}}}, "ground_state": {"method": "r²SCAN", "program": "dft", "energy_above_hull_meV_per_atom": 7, "magnetic_order": "none"}, "notes_on_the_results": {"notes": ["In 10²¹ V/m², Vzz comes out as −23.2 (asymmetry 0.10) at Pd. That isn't given as a value, since it's what is left of large parts that cancel, on which our codes have disagreed.", "Where the asymmetry is near 1, Vzz's sign and axis say little.", "The remaining notes are on the crystal's structure and ground state.", "The crystal lies 7 meV per atom above another structure of this formula, one built by analogy with a form of Na₂PdP₂O₇, in space group Imma too but with its atoms arranged differently."]}, "run_times": {"this_property": ["r²SCAN single point with electric field gradients (24 atoms, 128 k-points): 16 s on 4 vCPUs (AMD EPYC)."]}}